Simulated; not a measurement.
{"formula": "RbBa2PuO6", "space_group": "P2_1/c", "property": "refractive index and optical absorption", "method": {"name": "r²SCAN by independent particles, moved to HSE06's gap, without excitons, local fields, phonons or spin–orbit coupling", "program": "dft", "known_error": "We have no test on magnets, and in our tests on 54 other crystals with direct gaps over 1.2 eV, it missed the refractive index measured below the gap by 3% on average."}, "notes": ["In a magnet one shift for all transitions is crude, and those within an ion's own shell, which colour many such crystals, are missing. With Pu, spin–orbit coupling could lower the edge by anything from almost nothing to about 1.2 eV, and no value from this spectrum is corrected for that. If p, d or f levels of Pu form a band edge, spin–orbit coupling mixes them, which can brighten a weak or forbidden transition, though not one that parity forbids. r²SCAN misplaces the f levels of Pu, so the transitions from or to them are unreliable.", "Spin–orbit coupling, which is left out, splits a partly filled f shell, and may change the gap and this spectrum markedly.", "The onsets share the error of HSE06's gap. We have no test on such magnets, and in our tests on four magnetic dioxides of actinides HSE06 missed the measured gap by 0.3 eV on average.", "The remaining notes are on the crystal's structure and ground state.", "A partly filled 5f shell has several states in r²SCAN, and a calculation can end in one that is up to 0.1 eV per atom above the lowest, with another gap and another ranking of the magnetic orders.", "r²SCAN puts the filled 5f levels of plutonium too high and the empty ones too low, so the real gap may be much wider than r²SCAN's, as it was by 1.5 to 2 eV in our tests of three dioxides.", "With spin–orbit coupling a gap in r²SCAN is usually too narrow, so it needn't be nearer the real one than the gap without.", "r²SCAN can choose the wrong magnetic order, or give one to a crystal that really has none."], "caution": "The crystal's structure or ground state is in some doubt; see the notes after the results.", "structure": {"cell": {"a": 6.255, "b": 6.626, "c": 10.819, "beta": 124.26}, "sites": [["Rb", "2a", 0, 0, 0], ["Ba", "4e", 0.2255, 0.0466, 0.7404], ["Pu", "2d", 0.5, 0, 0.5], ["O", "4e", 0.2016, 0.1609, 0.4637], ["O", "4e", 0.2582, 0.74, 0.91], ["O", "4e", 0.416, 0.0788, 0.2982]], "relaxed_in": "r²SCAN", "starting_structure": "a calculated one from the Alexandria database"}, "values": {"refractive_index_at_long_wavelengths": 2.01, "electronic_permittivity": 4.04, "refractive_index_at_589_nm": 2.09, "refractive_index_at_589_nm_by_polarisation": {"at 11° from c": 2.07, "along b": 2.09, "at 23° from a": 2.1}, "birefringence_at_long_wavelengths": 0.031, "birefringence_at_589_nm": 0.031, "abbe_number": 15, "onset_of_direct_absorption_at_1_per_μm_eV": 3.46, "onset_above_band_gap_eV": 0.05, "onset_of_direct_absorption_at_10_per_μm_eV": 3.57, "direct_absorption_at_589_nm_per_μm": 0, "efficiency_of_an_ideal_solar_cell_0.5_μm_thick_by_direct_absorption_percent": 1.4}, "ground_state": {"method": "r²SCAN", "program": "dft", "energy_above_hull_meV_per_atom": 0, "magnetic_order": "ferromagnetic", "kind_of_order_is_decided_in_this_method": false}, "notes_on_the_results": {"notes": ["Every transition is moved up by 1.10 eV, which makes the least direct gap 3.44 eV, as in HSE06. The band gap in HSE06 is 3.42 eV, and without a phonon or the flip of a spin nothing is absorbed between the two.", "The transition across r²SCAN's least direct gap, at Γ, is forbidden or nearly so: its Kane energy 2|p|²/m is under 0.01 eV. The first transition at that point whose mean Kane energy is 1 eV or more lies 2.84 eV higher.", "The polarisations' onsets lie close together: their spread, from where one reaches 1 per μm to where all do, is 0.02 eV.", "Up to 10 eV, the mean ε₂, smoothed by 0.1 eV, has peaks of 3.4 at 4.1 eV, 1.0 at 5.3 eV, 5.6 at 6.2 eV and 5.3 at 7.0 eV.", "The remaining notes are on the crystal's structure and ground state.", "The ground state's moments on plutonium are the spins alone, without the orbital moments that spin–orbit coupling brings. The real moments on plutonium, and their order, may be quite different, or they may vanish.", "The magnetic order is undecided, since the lowest states are too close to rank with confidence.", "The gap depends on the order: in r²SCAN and on the same k-points, another state, with opposed spins and no net moment, has a gap that is 0.06 eV wider."]}, "run_times": {"this_property": ["HSE06 single point with band energies, 2 runs (20 atoms, 24 k-points, bands at 6 k-points, spin-polarised): 8.2 to 10 min each on 16 vCPUs.", "PBEsol+U single point, 2 runs (20 atoms, 8 k-points, spin-polarised): 37 to 44 s each on 4 vCPUs (Intel Xeon).", "PBEsol+U search for the lowest filling of the orbitals (20 atoms, 8 k-points, spin-polarised, light settings): 2.7 min on 4 vCPUs (Intel Xeon).", "r²SCAN single point with independent-particle optics, 2 runs (20 atoms, 96 k-points, spin-polarised): 57 s (1 k-point for the optics, 76 empty bands) and 18 min (117 empty bands, k·p interpolation between the k-points) on 16 vCPUs (Intel Xeon).", "Together these used 10 vCPU-hours."]}}